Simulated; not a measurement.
{"formula": "WO(PO4)", "space_group": "Fddd", "property": "effective masses", "method": {"name": "r²SCAN+U without spin–orbit coupling or phonons, as the bare bands' conductivity masses, averaged over each edge's carriers at 300 K", "program": "The DFT code and BoltzTraP2 26.3.1", "known_error": "We have no test on magnets, whose masses depend strongly on the functional and the U."}, "notes": ["A carrier's mass is the harmonic mean over directions.", "The distance to the next band is the least at one k-point, among the states within 0.1 eV of the edge.", "Spin–orbit coupling on its heavy atoms can change the masses markedly.", "The moments are held in their order, which a real crystal may have lost at 300 K. Another order, even of nearly the same energy, can halve or double a heavy mass.", "These masses can depend strongly on the U, and with the same U two codes differed by a quarter in one of our tests. Real carriers in such a crystal may hop as small polarons, which are left out.", "Coordinates of k are in the reciprocal axes of the conventional cell.", "The remaining notes are on the crystal's structure and ground state.", "The gap in r²SCAN+U may be too narrow, but a U on Mo or W can also open a gap in a crystal that is really a metal.", "The magnetic orders were compared without spin–orbit coupling, which is strong on W, and can change which is lowest.", "r²SCAN+U can choose the wrong magnetic order, or give one to a crystal that really has none.", "A U can give moments to a compound with one d electron that really has none, as it does the metal SrVO₃, and VO₂, whose ions really pair."], "caution": "The crystal's structure or ground state is in some doubt; see the notes after the results.", "structure": {"origin_choice": 2, "cell": {"a": 7.141, "b": 12.018, "c": 16.408}, "sites": [["W", "16c", 0, 0, 0], ["P", "16g", 0.125, 0.125, 0.4112], ["O", "16g", 0.125, 0.125, 0.0419], ["O", "32h", 0.0469, 0.3574, 0.0348], ["O", "32h", 0.1084, 0.022, 0.3549]], "relaxed_in": "r²SCAN+U (U = 3 eV on W)", "starting_structure": "a calculated one from the Alexandria database"}, "values": {"electron_mass_mₑ": 1.5, "electron_masses_by_direction_mₑ": {"along b": 0.75, "along a": 1.6, "along c": 22}, "electron_density_of_states_mass_mₑ": 2.5, "effective_density_of_conduction_states_at_300_K_per_cm3": 9.8e+19, "conduction_bottom_at": "Γ", "distance_to_the_next_conduction_band_of_its_spin_eV": 0.15, "hole_mass_mₑ": 2.6, "hole_masses_by_direction_mₑ": {"along a": 1.6, "along b": 3.8, "along c": 4.0}, "hole_density_of_states_mass_mₑ": 4.6, "effective_density_of_valence_states_at_300_K_per_cm3": 2.5e+20, "valence_top_at": "near k = (0.12, 0.32, 1)", "distance_to_the_next_valence_band_of_its_spin_eV": 0.27}, "ground_state": {"method": "r²SCAN+U", "program": "dft", "energy_above_hull_meV_per_atom": 77, "magnetic_order": "antiferromagnetic"}, "notes_on_the_results": {"notes": ["The valence band comes within 0.02 eV of its top at a point near k = (0.11, 0.33, 1) too.", "The remaining notes are on the crystal's structure and ground state.", "The crystal lies 77 meV per atom above another structure of this formula, one from the Materials Project in space group P2_12_12_1.", "A U works against bonds between atoms of Mo or W, and favours moments in their place: in our tests with r²SCAN, it removed the pairs of MoO₂'s measured structure, and took the real La₂Mo₂O₇ from 9 to 67 meV per atom above the hull. Here such atoms have moments and lie near enough to bond, so those moments, the structure and any gap may be false, and the crystal may seem more stable than it is."]}, "run_times": {"this_property": ["r²SCAN+U single point with band energies, 6 runs (28 atoms, 108 k-points, spin-polarised): from 31 s (bands at 1 k-point) to 2.5 min (bands at 320 k-points) on 16 vCPUs (Intel Xeon), summing to 8.7 min.", "BoltzTraP2, band interpolation and Boltzmann transport (28 atoms, 8 bands, 577 irreducible k-points): 6 s on 4 vCPUs (Intel Xeon).", "Together these used 2.3 vCPU-hours."]}}